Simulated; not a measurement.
{"material": "amorphous Mg₀.₆Ti₀.₄O₁.₄ on 4H-SiC", "family": "amorphous insulators on GaN and silicon carbide", "design": {"channel": "4H-SiC", "host": "Mg", "guest": "Ti", "share": 0.4, "nitrogen": 0}, "what": "one cell of amorphous Mg₀.₆Ti₀.₄O₁.₄", "formula": "Mg30Ti20O70", "method": "Quenched from the melt with the learned potential PET-MAD, which also gave the vibrations, and relaxed with its cell in r²SCAN (our DFT code). The gap with vibrations is from one snapshot, so its difference from the gap at rest is noisy. A gap is at Γ. It passes over one filled level for every 20 anions, and up to as many empty ones that are spread over fewer than ten atoms. The optical permittivity is from r²SCAN in VASP.", "check_against_measurements": {"summary": "Barriers for holes were compared with 18 photoemission values from three groups, mostly of simple oxides on GaN. A change of insulator within one group's values was 0.63 eV off, against 1.03 eV for predicting no change, but among the metal oxides alone it was hardly better than predicting no change. Barriers for electrons failed the same check (1.6 eV off, no better than no change), and oxynitrides, the interface's own dipole and the other properties are unchecked.", "properties": {"barrier for holes": {"bar": "missed, with an error in a change of 0.63 eV, where 0.5 was allowed and predicting no change gives 1.03", "least_change_taken_as_resolved": "0.65 eV"}}, "failed": {"barrier for electrons": "an error in a change of 1.63 eV, against a bar of 0.50 and 1.60 for predicting no change"}}, "known_limit": "Against 12 measured cases on GaN and SiC, ten of this method's conduction edges were within about 0.8 eV, as often high as low. MgO's was about 3 eV too low, and that of an oxide of Al and Ti 1.5 eV too high. So a change in the barrier for electrons between insulators was no better than predicting none.", "caveats": ["By our own rule, a cell is partly crystallised if its cations' strongest Bragg peak is over half a perfect crystal's. Glassy ones have 0.15 to 0.4 of it, and some lie between.", "The hybrid's gaps of these glasses can miss those of real films by about 2 eV either way. Silica's is 9.9 eV against a measured 8.9 (Afanas'ev and Stesmans, 2000), and MgO's barriers on GaN are 2.3 eV for holes and 0.1 for electrons, against a measured 1.2 and 2.8 (Supardan and colleagues, 2019)."], "quench_ps": 14.7, "partly_crystallised": false, "density_g_cm3": 3.162, "optical_permittivity_zz": 3.556, "gap_ev": {"r2scan": 4.028, "hse06": 5.299, "dielectric_dependent_pbe0": 6.392, "dielectric_dependent_pbe0_with_vibrations": 5.954}, "cations": {"Mg": {"anions_around": 4.767, "median_bond_angstrom": 2.027}, "Ti": {"anions_around": 5.05, "median_bond_angstrom": 1.886}}, "largest_force_left_ev_angstrom": 0.02, "structure_from_learned_potential": {"lattice_angstrom": [[11.403, 0.0, 0.0], [0.0, 11.403, 0.0], [0.0, 0.0, 11.403]], "sites_fractional": [["O", 0.6878, 0.7226, 0.1828], ["O", 0.002, 0.4267, 0.9387], ["Ti", 0.7831, 0.3913, 0.602], ["O", 0.1806, 0.2713, 0.9968], ["O", 0.5645, 0.5748, 0.0412], ["Mg", 0.6531, 0.1197, 0.618], ["Mg", 0.0292, 0.7111, 0.1737], ["O", 0.8276, 0.4866, 0.1651], ["O", 0.8081, 0.9399, 0.3195], ["Ti", 0.9639, 0.2551, 0.4602], ["O", 0.3662, 0.1636, 0.5016], ["O", 0.7876, 0.3504, 0.4446], ["Mg", 0.634, 0.8287, 0.5457], ["O", 0.8467, 0.4518, 0.7692], ["Mg", 0.5024, 0.1321, 0.8653], ["O", 0.0876, 0.9375, 0.393], ["Mg", 0.284, 0.4383, 0.772], ["O", 0.7052, 0.2712, 0.6846], ["O", 0.7807, 0.5565, 0.5839], ["Mg", 0.096, 0.2365, 0.1491], ["Mg", 0.3303, 0.1645, 0.0537], ["Ti", 0.4789, 0.0723, 0.4181], ["Mg", 0.1269, 0.0334, 0.5578], ["Mg", 0.6592, 0.8847, 0.8138], ["Mg", 0.4711, 0.6603, 0.735], ["O", 0.9403, 0.3232, 0.6118], ["O", 0.7334, 0.9684, 0.6004], ["O", 0.1458, 0.4215, 0.169], ["Mg", 0.6691, 0.5545, 0.1873], ["O", 0.2905, 0.9988, 0.0958], ["Ti", 0.3588, 0.1701, 0.6607], ["O", 0.9364, 0.8053, 0.5407], ["O", 0.5173, 0.7859, 0.8517], ["Ti", 0.8576, 0.8822, 0.6588], ["O", 0.2981, 0.5887, 0.6918], ["Mg", 0.5465, 0.2398, 0.1719], ["Ti", 0.5751, 0.4198, 0.9404], ["O", 0.9244, 0.2581, 0.1489], ["O", 0.5382, 0.5104, 0.8064], ["O", 0.1073, 0.6193, 0.0364], ["Mg", 0.5421, 0.3654, 0.7003], ["Mg", 0.5994, 0.7483, 0.0316], ["Ti", 0.4019, 0.5467, 0.0558], ["Mg", 0.8825, 0.6504, 0.4838], ["O", 0.0311, 0.8312, 0.9529], ["Ti", 0.1831, 0.186, 0.8493], ["O", 0.9682, 0.0139, 0.6258], ["O", 0.5983, 0.4183, 0.5479], ["O", 0.746, 0.0661, 0.1312], ["O", 0.5377, 0.0674, 0.2677], ["Mg", 0.7148, 0.1037, 0.3143], ["O", 0.6606, 0.0609, 0.8783], ["Ti", 0.9715, 0.3507, 0.785], ["Mg", 0.1125, 0.4932, 0.3631], ["Ti", 0.1276, 0.7181, 0.9036], ["O", 0.9881, 0.371, 0.3499], ["O", 0.3518, 0.543, 0.2082], ["O", 0.7154, 0.8662, 0.9788], ["O", 0.5104, 0.132, 0.0431], ["O", 0.3721, 0.7947, 0.3044], ["Mg", 0.8539, 0.4924, 0.9913], ["Mg", 0.8006, 0.6171, 0.7513], ["O", 0.4967, 0.0978, 0.6942], ["Ti", 0.7907, 0.7814, 0.2873], ["O", 0.1372, 0.3351, 0.7741], ["O", 0.0945, 0.0668, 0.8986], ["O", 0.2085, 0.1126, 0.6881], ["O", 0.6097, 0.164, 0.4576], ["O", 0.5121, 0.7015, 0.5689], ["O", 0.0739, 0.6738, 0.7579], ["Ti", 0.1686, 0.6548, 0.6268], ["O", 0.7377, 0.7695, 0.6996], ["O", 0.2432, 0.8218, 0.8948], ["O", 0.2233, 0.7798, 0.5436], ["Mg", 0.4219, 0.9535, 0.2028], ["Mg", 0.9198, 0.9798, 0.448], ["O", 0.9064, 0.2162, 0.8318], ["O", 0.2882, 0.4948, 0.9427], ["Mg", 0.9006, 0.0056, 0.1775], ["O", 0.3073, 0.0309, 0.3322], ["O", 0.6947, 0.2799, 0.2544], ["O", 0.8749, 0.1416, 0.3945], ["O", 0.3344, 0.1497, 0.8736], ["Ti", 0.865, 0.8082, 0.9664], ["Mg", 0.083, 0.7621, 0.4241], ["Mg", 0.3902, 0.7934, 0.4816], ["O", 0.4705, 0.3176, 0.3134], ["Ti", 0.6328, 0.0157, 0.0378], ["Mg", 0.2498, 0.2041, 0.3862], ["Mg", 0.733, 0.2388, 0.859], ["Mg", 0.1561, 0.9447, 0.0032], ["O", 0.7219, 0.7309, 0.427], ["O", 0.5573, 0.2882, 0.8566], ["O", 0.3766, 0.3236, 0.6897], ["Ti", 0.3299, 0.3796, 0.2554], ["Mg", 0.9607, 0.0572, 0.7953], ["O", 0.501, 0.9309, 0.4818], ["O", 0.6205, 0.5022, 0.3397], ["Mg", 0.6251, 0.5908, 0.4927], ["O", 0.3653, 0.7051, 0.0644], ["O", 0.871, 0.9118, 0.8214], ["O", 0.273, 0.2337, 0.21], ["O", 0.0695, 0.5923, 0.5128], ["O", 0.1646, 0.829, 0.1738], ["Mg", 0.3958, 0.8451, 0.9597], ["Ti", 0.8506, 0.3488, 0.2432], ["O", 0.8989, 0.83, 0.1273], ["O", 0.4633, 0.3803, 0.0711], ["O", 0.2511, 0.3885, 0.3858], ["Ti", 0.615, 0.3551, 0.3968], ["O", 0.8379, 0.6568, 0.925], ["O", 0.1022, 0.1779, 0.4636], ["Ti", 0.1765, 0.9727, 0.2551], ["Ti", 0.282, 0.708, 0.2149], ["Ti", 0.142, 0.4465, 0.0165], ["O", 0.7239, 0.3833, 0.9688], ["O", 0.0681, 0.0593, 0.1757], ["O", 0.5188, 0.8976, 0.0734], ["O", 0.1587, 0.6485, 0.2994], ["O", 0.9321, 0.7013, 0.3213]]}, "structure_after_r2scan": {"lattice_angstrom": [[11.489, 0.062, -0.012], [0.062, 11.228, -0.036], [-0.012, -0.036, 11.425]], "sites_fractional": [["O", 0.6872, 0.7236, 0.183], ["O", 0.0032, 0.4205, 0.9379], ["Ti", 0.7849, 0.3921, 0.5968], ["O", 0.1841, 0.2638, 0.9904], ["O", 0.5639, 0.5803, 0.0363], ["Mg", 0.6628, 0.1184, 0.6116], ["Mg", 0.0276, 0.7007, 0.1848], ["O", 0.8312, 0.4907, 0.17], ["O", 0.8039, 0.9426, 0.3188], ["Ti", 0.9744, 0.2521, 0.4594], ["O", 0.371, 0.1681, 0.4935], ["O", 0.7866, 0.3669, 0.4367], ["Mg", 0.6325, 0.8357, 0.5448], ["O", 0.8479, 0.4532, 0.7628], ["Mg", 0.5074, 0.1412, 0.8591], ["O", 0.0607, 0.9225, 0.396], ["Mg", 0.2756, 0.4425, 0.7651], ["O", 0.7065, 0.2735, 0.6774], ["O", 0.7592, 0.5569, 0.5873], ["Mg", 0.0991, 0.228, 0.1415], ["Mg", 0.3331, 0.1602, 0.0428], ["Ti", 0.4915, 0.0851, 0.418], ["Mg", 0.1317, 0.003, 0.5628], ["Mg", 0.6572, 0.8867, 0.8227], ["Mg", 0.4772, 0.6741, 0.7382], ["O", 0.941, 0.3224, 0.6066], ["O", 0.7521, 0.9688, 0.578], ["O", 0.1554, 0.4098, 0.165], ["Mg", 0.6696, 0.5543, 0.1831], ["O", 0.3039, 0.9905, 0.0688], ["Ti", 0.364, 0.1744, 0.655], ["O", 0.9397, 0.7748, 0.565], ["O", 0.5146, 0.7949, 0.8633], ["Ti", 0.8582, 0.8707, 0.6633], ["O", 0.3158, 0.5994, 0.6991], ["Mg", 0.5475, 0.2493, 0.1635], ["Ti", 0.589, 0.4338, 0.9342], ["O", 0.9303, 0.2603, 0.1554], ["O", 0.584, 0.5294, 0.7936], ["O", 0.1027, 0.6109, 0.0452], ["Mg", 0.545, 0.3728, 0.694], ["Mg", 0.5961, 0.754, 0.0345], ["Ti", 0.4016, 0.5439, 0.0565], ["Mg", 0.8542, 0.6504, 0.4859], ["O", 0.028, 0.8281, 0.9568], ["Ti", 0.1871, 0.1811, 0.8375], ["O", 0.9717, 0.9998, 0.6307], ["O", 0.5842, 0.4184, 0.5373], ["O", 0.745, 0.0711, 0.1317], ["O", 0.5274, 0.0767, 0.2641], ["Mg", 0.7169, 0.1108, 0.3064], ["O", 0.6615, 0.0636, 0.8757], ["Ti", 0.9704, 0.3514, 0.7831], ["Mg", 0.1214, 0.4912, 0.3816], ["Ti", 0.1295, 0.712, 0.9139], ["O", 0.9955, 0.374, 0.356], ["O", 0.3508, 0.5363, 0.2088], ["O", 0.7172, 0.8684, 0.9842], ["O", 0.5124, 0.1389, 0.0361], ["O", 0.3691, 0.7889, 0.3122], ["Mg", 0.8624, 0.493, 0.9983], ["Mg", 0.7512, 0.6065, 0.76], ["O", 0.5054, 0.1057, 0.6856], ["Ti", 0.7883, 0.7815, 0.2869], ["O", 0.1367, 0.3328, 0.7687], ["O", 0.1006, 0.061, 0.8888], ["O", 0.2182, 0.1079, 0.6776], ["O", 0.6231, 0.1674, 0.4524], ["O", 0.5065, 0.7132, 0.5705], ["O", 0.0888, 0.6575, 0.7694], ["Ti", 0.1862, 0.6716, 0.6415], ["O", 0.722, 0.7771, 0.7001], ["O", 0.2428, 0.8136, 0.8978], ["O", 0.2186, 0.8127, 0.5592], ["Mg", 0.4099, 0.9574, 0.2049], ["Mg", 0.8995, 0.9893, 0.459], ["O", 0.9051, 0.2139, 0.8261], ["O", 0.2876, 0.496, 0.9404], ["Mg", 0.8961, 0.9998, 0.1764], ["O", 0.2846, 0.0167, 0.3294], ["O", 0.696, 0.2865, 0.2486], ["O", 0.8738, 0.1505, 0.392], ["O", 0.3403, 0.1551, 0.8603], ["Ti", 0.8638, 0.8027, 0.9698], ["Mg", 0.072, 0.7484, 0.4388], ["Mg", 0.3861, 0.81, 0.4864], ["O", 0.4708, 0.3217, 0.3055], ["Ti", 0.6311, 0.0191, 0.0396], ["Mg", 0.2464, 0.189, 0.3828], ["Mg", 0.7351, 0.2403, 0.8532], ["Mg", 0.1522, 0.9444, 0.0084], ["O", 0.7141, 0.7351, 0.4261], ["O", 0.561, 0.3009, 0.8508], ["O", 0.3789, 0.3309, 0.6868], ["Ti", 0.3218, 0.3719, 0.2548], ["Mg", 0.9605, 0.0505, 0.7975], ["O", 0.5048, 0.9396, 0.4791], ["O", 0.6131, 0.513, 0.334], ["Mg", 0.6081, 0.5953, 0.49], ["O", 0.3647, 0.7068, 0.0734], ["O", 0.8677, 0.9064, 0.8243], ["O", 0.2774, 0.2214, 0.2057], ["O", 0.1116, 0.5901, 0.5284], ["O", 0.164, 0.825, 0.1755], ["Mg", 0.3886, 0.8586, 0.9714], ["Ti", 0.8538, 0.3518, 0.2501], ["O", 0.8986, 0.8213, 0.1334], ["O", 0.4722, 0.3861, 0.0612], ["O", 0.2491, 0.3743, 0.3879], ["Ti", 0.6123, 0.364, 0.3884], ["O", 0.827, 0.653, 0.9263], ["O", 0.1025, 0.1585, 0.4626], ["Ti", 0.1514, 0.9594, 0.2696], ["Ti", 0.2815, 0.7025, 0.2214], ["Ti", 0.1453, 0.4398, 0.0137], ["O", 0.731, 0.3859, 0.9698], ["O", 0.0643, 0.0494, 0.1666], ["O", 0.5231, 0.9038, 0.0849], ["O", 0.1549, 0.6443, 0.3051], ["O", 0.9257, 0.6942, 0.3328]]}, "run_times": ["r²SCAN and HSE06 on the channel's crystal in our DFT code (8 atoms): 8 s on 16 vCPUs (Intel Xeon).", "melt, quench and vibrations of the glass with PET-MAD, 6 runs (120 atoms): 4,976 to 8,808 s each on 4 vCPUs (AMD EPYC).", "r²SCAN relaxation of the glass in our DFT code, 6 runs (120 atoms): 245 to 860 s each on 16 vCPUs (AMD EPYC, Intel Xeon).", "levels of the glass in our DFT code, once with HSE06 and twice with dielectric-dependent PBE0, 6 runs (120 atoms): 356 to 1,437 s each on 16 vCPUs (AMD EPYC, Intel Xeon).", "melt and quench of the insulator on the channel with PET-MAD, 10 runs (288 atoms): 766 to 1,817 s each on 16 vCPUs (AMD EPYC, Intel Xeon).", "r²SCAN relaxation of the stack in our DFT code, 10 runs (384 atoms): 194 to 613 s each on 16 vCPUs (AMD EPYC, Intel Xeon)."]}